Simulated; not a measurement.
{"material": "monolayer MoSSe (S side down) on TiC(100)", "family": "contacts to monolayer semiconductors", "design": {"channel": "S-down-MoSSe", "contact": "TiC", "face": null}, "system": "monolayer MoSSe (S side down) on TiC(100)", "channel": "MoSSe (S side down)", "contact": "TiC", "contact_structure": "rock salt", "contact_face": "(100)", "method": "One unstrained sheet on a slab of the contact, relaxed in r²SCAN+rVV10 by our DFT code, with 0.1 eV of Gaussian smearing, from a structure that the learned potential PET-MAD had chosen and relaxed. The free sheet's HSE06 band edges, with spin–orbit shifts from r²SCAN in VASP, are placed by the electrostatic potential at the sheet's innermost atoms. The values are the cells' weighted mean.", "check_against_measurements": {"summary": "Against published spectra of 18 monolayers on clean conductors (such as those of Bruix et al.), hole barriers were 0.20 eV off (root mean square, and 0.64 at worst), and the change from one channel to another 0.13 eV off, while three monolayer transistors' electron barriers (Xing et al. and Liu et al.) were 0.16 to 0.63 eV under the calculated ones. The change from one contact to another is much less sure: in those spectra it was 0.23 eV off, no better than predicting no change (0.20), and in devices, mostly of thicker flakes that were calculated as one sheet, it was 0.34 eV off against 0.42, a gain that rests on one laboratory's series, with only 5 of 14 large calculated changes measured at half their size or more. One more measured contact gave no result, as its relaxation didn't settle. A later comparison, with one spectrum each of MoSSe, WSSe, PtTe₂, phosphorene, arsenene and PbI₂ (such as that of Sakano et al.), was worse: their hole barriers were 0.38 eV off (0.73 for phosphorene), and a change of channel 0.41 eV, against 0.73 for predicting none. Beyond those, only the dichalcogenides of Mo and W, PtSe₂, InSe and GaSe were compared. The other properties, the metallic compounds and most of the other contacts weren't.", "properties": {"electron barrier": {"bar": "missed, with an error of 0.23 eV in a change of contact in spectra, against 0.20 for predicting no change, though it met the bar in devices and, over all the spectra, for a change of channel", "least_change_taken_as_resolved": "0.45 eV"}, "hole barrier": {"bar": "missed, with an error of 0.23 eV in a change of contact in spectra, against 0.20 for predicting no change, though it met the bar in devices and, over all the spectra, for a change of channel", "least_change_taken_as_resolved": "0.45 eV"}}, "failed": {"a barrier's change between two contacts, against spectra": "an error in a change of 0.23 eV, against a bar of 0.40 and 0.20 for predicting no change, though it beat that against devices"}}, "limits": "This is an ideal, clean and static contact to an undoped sheet, unlike a metal that is evaporated straight onto one. The free sheet's edges are moved rigidly, which leaves out the contact's screening of the gap and the mixing of their states. Barriers read from transistors can be far lower. Only pure Fe, Co and Ni have spin, and no charge density wave is looked for, though a contact's free top layer can relax into one. The sheet can shift one thin slab's work function by up to about 0.3 eV.", "notes": ["its edges are moved with the potential at its middle, so once carriers enter a band that lies on one side, the barriers can be off by about 0.3 eV"], "definitions": "The electron barrier is the sheet's conduction edge less the Fermi level, and the hole barrier the Fermi level less its valence edge. The spacing is between the two facing planes of atoms. The work of separation parts the two without letting either relax.", "free_sheet": {"structure": "Janus 2H", "lattice_A": [3.237, 3.237], "ionisation_energy_eV": 6.376, "electron_affinity_eV": 4.429}, "values": {"electron_barrier_eV": 0.343, "hole_barrier_eV": 1.604, "work_function_of_slab_underside_eV": 4.668, "vacuum_level_change_on_adding_sheet_eV": -0.623, "rigid_work_of_separation_J_per_m2": 0.482, "spacing_between_outer_planes_A": 3.005}, "cells": [{"contact_thickness": "5 planes", "contact_strains": [0.0403, 0.001], "area_A2": 136.09, "weight": 0.5, "values": {"electron_barrier_eV": 0.372, "hole_barrier_eV": 1.575, "work_function_of_slab_underside_eV": 4.697, "vacuum_level_change_on_adding_sheet_eV": -0.623, "rigid_work_of_separation_J_per_m2": 0.482, "spacing_between_outer_planes_A": 3.005}, "largest_force_eV_per_A": 0.008, "structure_from_learned_potential": {"cell_A": [[-4.855, -8.409, 0.0], [11.328, -8.409, 0.0], [0.0, 0.0, 28.931]], "symbols": ["Mo", "S", "Se", "Mo", "S", "Se", "Mo", "S", "Se", "Mo", "S", "Se", "Mo", "S", "Se", "Mo", "S", "Se", "Mo", "S", "Se", "Mo", "S", "Se", "Mo", "S", "Se", "Mo", "S", "Se", "Mo", "S", "Se", "Mo", "S", "Se", "Mo", "S", "Se", "Mo", "S", "Se", "Mo", "S", "Se", "Ti", "Ti", "Ti", "Ti", "Ti", "Ti", "Ti", "Ti", "Ti", "Ti", "Ti", "Ti", "Ti", "Ti", "C", "C", "C", "C", "C", "C", "C", "C", "C", "C", "C", "C", "C", "C", "Ti", "Ti", "Ti", "Ti", "Ti", "Ti", "Ti", "Ti", "Ti", "Ti", "Ti", "Ti", "Ti", "Ti", "C", "C", "C", "C", "C", "C", "C", "C", "C", "C", "C", "C", "C", "C", "Ti", "Ti", "Ti", "Ti", "Ti", "Ti", "Ti", "Ti", "Ti", "Ti", "Ti", "Ti", "Ti", "Ti", "C", "C", "C", "C", "C", "C", "C", "C", "C", "C", "C", "C", "C", "C", "Ti", "Ti", "Ti", "Ti", "Ti", "Ti", "Ti", "Ti", "Ti", "Ti", "Ti", "Ti", "Ti", "Ti", "C", "C", "C", "C", "C", "C", "C", "C", "C", "C", "C", "C", "C", "C", "Ti", "Ti", "Ti", "Ti", "Ti", "Ti", "Ti", "Ti", "Ti", "Ti", "Ti", "Ti", "Ti", "Ti", "C", "C", "C", "C", "C", "C", "C", "C", "C", "C", "C", "C", "C", "C"], "positions_A": [[6.894, -25.532, 20.126], [6.901, -23.639, 18.64], [6.948, -23.68, 21.834], [5.307, -22.718, 20.209], [5.293, -20.839, 18.683], [5.322, -20.866, 21.897], [3.669, -19.954, 20.234], [3.658, -18.095, 18.711], [3.636, -18.088, 21.919], [11.751, -28.391, 20.18], [11.746, -26.54, 18.635], [11.705, -26.505, 21.846], [10.122, -25.57, 20.12], [10.158, -23.7, 18.608], [10.143, -23.692, 21.802], [8.542, -22.728, 20.132], [8.525, -20.837, 18.599], [8.571, -20.87, 21.817], [6.921, -19.919, 20.186], [6.878, -18.024, 18.696], [6.926, -18.08, 21.908], [5.274, -17.154, 20.256], [5.311, -15.307, 18.742], [5.272, -15.277, 21.931], [13.355, -25.586, 20.201], [13.411, -23.748, 18.668], [13.343, -23.696, 21.864], [11.769, -22.766, 20.132], [11.778, -20.905, 18.565], [11.764, -20.879, 21.782], [10.156, -19.925, 20.103], [10.095, -18.012, 18.611], [10.17, -18.083, 21.826], [8.519, -17.118, 20.209], [8.524, -15.233, 18.723], [8.559, -15.265, 21.913], [6.911, -14.341, 20.259], [6.926, -12.503, 18.701], [6.886, -12.463, 21.914], [14.995, -22.78, 20.21], [15.028, -20.954, 18.624], [14.96, -20.883, 21.845], [13.382, -19.964, 20.098], [13.343, -18.078, 18.576], [13.362, -18.093, 21.787], [-1.72, -9.024, 15.542], [-1.156, -6.012, 15.526], [-0.578, -3.012, 15.53], [0.006, -0.008, 15.531], [1.405, -9.615, 15.548], [1.963, -6.611, 15.525], [2.536, -3.61, 15.544], [3.928, -13.202, 15.544], [4.525, -10.205, 15.539], [5.083, -7.201, 15.527], [5.658, -4.199, 15.554], [7.052, -13.811, 15.528], [7.637, -10.809, 15.527], [8.206, -7.803, 15.526], [9.495, -9.608, 15.579], [5.196, -15.0, 15.579], [5.772, -11.995, 15.582], [6.372, -8.992, 15.581], [1.282, -1.818, 15.581], [-3.015, -7.222, 15.577], [8.886, -12.617, 15.576], [3.806, -5.397, 15.577], [-0.459, -10.819, 15.588], [0.11, -7.825, 15.58], [0.68, -4.815, 15.576], [6.933, -5.981, 15.578], [2.659, -11.4, 15.592], [3.243, -8.405, 15.585], [1.272, -1.802, 13.451], [-3.006, -7.208, 13.451], [8.901, -12.614, 13.451], [9.479, -9.61, 13.451], [-0.462, -10.812, 13.451], [0.116, -7.808, 13.451], [0.694, -4.805, 13.451], [6.936, -6.006, 13.451], [2.659, -11.412, 13.451], [3.237, -8.409, 13.451], [3.815, -5.406, 13.451], [5.202, -15.016, 13.451], [5.78, -12.013, 13.451], [6.358, -9.01, 13.451], [7.629, -10.812, 13.466], [8.207, -7.808, 13.466], [3.93, -13.214, 13.466], [4.508, -10.211, 13.466], [-0.578, -3.003, 13.466], [11.328, -8.409, 13.466], [7.051, -13.815, 13.466], [1.965, -6.607, 13.466], [2.543, -3.604, 13.466], [-1.734, -9.01, 13.466], [-1.156, -6.006, 13.466], [5.086, -7.208, 13.466], [5.664, -4.204, 13.466], [1.387, -9.61, 13.466], [-0.578, -3.003, 11.305], [-4.855, -8.409, 11.305], [7.051, -13.815, 11.305], [7.629, -10.812, 11.305], [2.543, -3.604, 11.305], [-1.734, -9.01, 11.305], [-1.156, -6.006, 11.305], [5.086, -7.208, 11.305], [5.664, -4.204, 11.305], [1.387, -9.61, 11.305], [1.965, -6.607, 11.305], [8.207, -7.808, 11.305], [3.93, -13.214, 11.305], [4.508, -10.211, 11.305], [5.78, -12.013, 11.302], [6.358, -9.01, 11.302], [6.936, -6.006, 11.302], [2.659, -11.412, 11.302], [8.901, -12.614, 11.302], [9.479, -9.61, 11.302], [5.202, -15.016, 11.302], [0.116, -7.808, 11.302], [0.694, -4.805, 11.302], [1.272, -1.802, 11.302], [-3.006, -7.208, 11.302], [3.237, -8.409, 11.302], [3.815, -5.406, 11.302], [-0.462, -10.812, 11.302], [8.901, -12.614, 9.164], [9.479, -9.61, 9.164], [5.202, -15.016, 9.164], [5.78, -12.013, 9.164], [0.694, -4.805, 9.164], [1.272, -1.802, 9.164], [-3.006, -7.208, 9.164], [3.237, -8.409, 9.164], [3.815, -5.406, 9.164], [-0.462, -10.812, 9.164], [0.116, -7.808, 9.164], [6.358, -9.01, 9.164], [6.936, -6.006, 9.164], [2.659, -11.412, 9.164], [3.93, -13.214, 9.155], [4.508, -10.211, 9.155], [5.086, -7.208, 9.155], [5.664, -4.204, 9.155], [7.051, -13.815, 9.155], [7.629, -10.812, 9.155], [8.207, -7.808, 9.155], [-1.734, -9.01, 9.155], [-1.156, -6.006, 9.155], [-0.578, -3.003, 9.155], [11.328, -8.409, 9.155], [1.387, -9.61, 9.155], [1.965, -6.607, 9.155], [2.543, -3.604, 9.155], [7.051, -13.815, 7.093], [7.629, -10.812, 7.093], [8.207, -7.808, 7.093], [3.93, -13.214, 7.093], [-1.156, -6.006, 7.093], [-0.578, -3.003, 7.093], [11.328, -8.409, 7.093], [1.387, -9.61, 7.093], [1.965, -6.607, 7.093], [2.543, -3.604, 7.093], [-1.734, -9.01, 7.093], [4.508, -10.211, 7.093], [5.086, -7.208, 7.093], [5.664, -4.204, 7.093], [6.936, -6.006, 7.0], [2.659, -11.412, 7.0], [3.237, -8.409, 7.0], [3.815, -5.406, 7.0], [5.202, -15.016, 7.0], [5.78, -12.013, 7.0], [6.358, -9.01, 7.0], [1.272, -1.802, 7.0], [-3.006, -7.208, 7.0], [8.901, -12.614, 7.0], [9.479, -9.61, 7.0], [-0.462, -10.812, 7.0], [0.116, -7.808, 7.0], [0.694, -4.805, 7.0]]}, "structure_after_dft": {"cell_A": [[-4.855, -8.409, 0.0], [11.328, -8.409, 0.0], [0.0, 0.0, 28.931]], "symbols": ["Mo", "S", "Se", "Mo", "S", "Se", "Mo", "S", "Se", "Mo", "S", "Se", "Mo", "S", "Se", "Mo", "S", "Se", "Mo", "S", "Se", "Mo", "S", "Se", "Mo", "S", "Se", "Mo", "S", "Se", "Mo", "S", "Se", "Mo", "S", "Se", "Mo", "S", "Se", "Mo", "S", "Se", "Mo", "S", "Se", "Ti", "Ti", "Ti", "Ti", "Ti", "Ti", "Ti", "Ti", "Ti", "Ti", "Ti", "Ti", "Ti", "Ti", "C", "C", "C", "C", "C", "C", "C", "C", "C", "C", "C", "C", "C", "C", "Ti", "Ti", "Ti", "Ti", "Ti", "Ti", "Ti", "Ti", "Ti", "Ti", "Ti", "Ti", "Ti", "Ti", "C", "C", "C", "C", "C", "C", "C", "C", "C", "C", "C", "C", "C", "C", "Ti", "Ti", "Ti", "Ti", "Ti", "Ti", "Ti", "Ti", "Ti", "Ti", "Ti", "Ti", "Ti", "Ti", "C", "C", "C", "C", "C", "C", "C", "C", "C", "C", "C", "C", "C", "C", "Ti", "Ti", "Ti", "Ti", "Ti", "Ti", "Ti", "Ti", "Ti", "Ti", "Ti", "Ti", "Ti", "Ti", "C", "C", "C", "C", "C", "C", "C", "C", "C", "C", "C", "C", "C", "C", "Ti", "Ti", "Ti", "Ti", "Ti", "Ti", "Ti", "Ti", "Ti", "Ti", "Ti", "Ti", "Ti", "Ti", "C", "C", "C", "C", "C", "C", "C", "C", "C", "C", "C", "C", "C", "C"], "positions_A": [[6.901, -25.523, 20.054], [6.9, -23.635, 18.564], [6.961, -23.67, 21.768], [5.309, -22.719, 20.135], [5.297, -20.836, 18.613], [5.336, -20.863, 21.83], [3.674, -19.954, 20.168], [3.658, -18.098, 18.649], [3.633, -18.089, 21.865], [11.76, -28.389, 20.116], [11.75, -26.54, 18.567], [11.705, -26.501, 21.789], [10.127, -25.562, 20.051], [10.17, -23.699, 18.528], [10.149, -23.683, 21.736], [8.552, -22.724, 20.045], [8.541, -20.825, 18.516], [8.585, -20.865, 21.739], [6.931, -19.913, 20.107], [6.876, -18.014, 18.627], [6.93, -18.081, 21.845], [5.272, -17.151, 20.195], [5.31, -15.307, 18.679], [5.27, -15.279, 21.885], [13.356, -25.584, 20.138], [13.423, -23.748, 18.598], [13.342, -23.693, 21.806], [11.779, -22.763, 20.052], [11.798, -20.896, 18.486], [11.774, -20.876, 21.714], [10.171, -19.917, 20.024], [10.1, -18.001, 18.533], [10.179, -18.078, 21.759], [8.522, -17.112, 20.142], [8.518, -15.236, 18.659], [8.568, -15.264, 21.861], [6.911, -14.349, 20.199], [6.932, -12.512, 18.638], [6.893, -12.465, 21.858], [15.001, -22.783, 20.145], [15.041, -20.954, 18.556], [14.966, -20.88, 21.784], [13.392, -19.959, 20.029], [13.349, -18.072, 18.5], [13.366, -18.086, 21.725], [-1.719, -9.03, 15.555], [-1.157, -6.016, 15.524], [-0.588, -3.013, 15.535], [0.004, -0.01, 15.537], [1.41, -9.616, 15.558], [1.96, -6.613, 15.527], [2.524, -3.616, 15.557], [3.924, -13.195, 15.556], [4.528, -10.201, 15.545], [5.077, -7.2, 15.53], [5.65, -4.199, 15.566], [7.05, -13.806, 15.533], [7.635, -10.804, 15.529], [8.202, -7.798, 15.529], [9.492, -9.611, 15.606], [5.199, -15.004, 15.612], [5.78, -11.994, 15.61], [6.376, -8.993, 15.606], [1.274, -1.822, 15.612], [-3.01, -7.22, 15.61], [8.889, -12.618, 15.605], [3.804, -5.406, 15.61], [-0.462, -10.822, 15.618], [0.115, -7.825, 15.608], [0.677, -4.823, 15.607], [6.932, -5.988, 15.612], [2.662, -11.4, 15.617], [3.247, -8.406, 15.607], [1.272, -1.802, 13.455], [-3.006, -7.208, 13.455], [8.901, -12.614, 13.455], [9.479, -9.61, 13.455], [-0.462, -10.812, 13.455], [0.116, -7.808, 13.455], [0.694, -4.805, 13.455], [6.936, -6.006, 13.455], [2.659, -11.412, 13.455], [3.237, -8.409, 13.455], [3.815, -5.406, 13.455], [5.202, -15.016, 13.455], [5.78, -12.013, 13.455], [6.358, -9.01, 13.455], [7.629, -10.812, 13.48], [8.207, -7.808, 13.48], [3.93, -13.214, 13.48], [4.508, -10.211, 13.48], [-0.578, -3.003, 13.48], [11.328, -8.409, 13.48], [7.051, -13.815, 13.48], [1.965, -6.607, 13.48], [2.543, -3.604, 13.48], [-1.734, -9.01, 13.48], [-1.156, -6.006, 13.48], [5.086, -7.208, 13.48], [5.664, -4.204, 13.48], [1.387, -9.61, 13.48], [-0.578, -3.003, 11.327], [-4.855, -8.409, 11.327], [7.051, -13.815, 11.327], [7.629, -10.812, 11.327], [2.543, -3.604, 11.327], [-1.734, -9.01, 11.327], [-1.156, -6.006, 11.327], [5.086, -7.208, 11.327], [5.664, -4.204, 11.327], [1.387, -9.61, 11.327], [1.965, -6.607, 11.327], [8.207, -7.808, 11.327], [3.93, -13.214, 11.327], [4.508, -10.211, 11.327], [5.78, -12.013, 11.325], [6.358, -9.01, 11.325], [6.936, -6.006, 11.325], [2.659, -11.412, 11.325], [8.901, -12.614, 11.325], [9.479, -9.61, 11.325], [5.202, -15.016, 11.325], [0.116, -7.808, 11.325], [0.694, -4.805, 11.325], [1.272, -1.802, 11.325], [-3.006, -7.208, 11.325], [3.237, -8.409, 11.325], [3.815, -5.406, 11.325], [-0.462, -10.812, 11.325], [8.901, -12.614, 9.198], [9.479, -9.61, 9.198], [5.202, -15.016, 9.198], [5.78, -12.013, 9.198], [0.694, -4.805, 9.198], [1.272, -1.802, 9.198], [-3.006, -7.208, 9.198], [3.237, -8.409, 9.198], [3.815, -5.406, 9.198], [-0.462, -10.812, 9.198], [0.116, -7.808, 9.198], [6.358, -9.01, 9.198], [6.936, -6.006, 9.198], [2.659, -11.412, 9.198], [3.93, -13.214, 9.174], [4.508, -10.211, 9.174], [5.086, -7.208, 9.174], [5.664, -4.204, 9.174], [7.051, -13.815, 9.174], [7.629, -10.812, 9.174], [8.207, -7.808, 9.174], [-1.734, -9.01, 9.174], [-1.156, -6.006, 9.174], [-0.578, -3.003, 9.174], [11.328, -8.409, 9.174], [1.387, -9.61, 9.174], [1.965, -6.607, 9.174], [2.543, -3.604, 9.174], [7.051, -13.815, 7.122], [7.629, -10.812, 7.122], [8.207, -7.808, 7.122], [3.93, -13.214, 7.122], [-1.156, -6.006, 7.122], [-0.578, -3.003, 7.122], [11.328, -8.409, 7.122], [1.387, -9.61, 7.122], [1.965, -6.607, 7.122], [2.543, -3.604, 7.122], [-1.734, -9.01, 7.122], [4.508, -10.211, 7.122], [5.086, -7.208, 7.122], [5.664, -4.204, 7.122], [6.936, -6.006, 7.028], [2.659, -11.412, 7.028], [3.237, -8.409, 7.028], [3.815, -5.406, 7.028], [5.202, -15.016, 7.028], [5.78, -12.013, 7.028], [6.358, -9.01, 7.028], [1.272, -1.802, 7.028], [-3.006, -7.208, 7.028], [8.901, -12.614, 7.028], [9.479, -9.61, 7.028], [-0.462, -10.812, 7.028], [0.116, -7.808, 7.028], [0.694, -4.805, 7.028]]}}, {"contact_thickness": "6 planes", "contact_strains": [0.0403, 0.001], "area_A2": 136.09, "weight": 0.5, "values": {"electron_barrier_eV": 0.313, "hole_barrier_eV": 1.634, "work_function_of_slab_underside_eV": 4.639, "vacuum_level_change_on_adding_sheet_eV": -0.624, "rigid_work_of_separation_J_per_m2": 0.482, "spacing_between_outer_planes_A": 3.006}, "largest_force_eV_per_A": 0.007, "structure_from_learned_potential": {"cell_A": [[-4.855, -8.409, 0.0], [11.328, -8.409, 0.0], [0.0, 0.0, 31.087]], "symbols": ["Mo", "S", "Se", "Mo", "S", "Se", "Mo", "S", "Se", "Mo", "S", "Se", "Mo", "S", "Se", "Mo", "S", "Se", "Mo", "S", "Se", "Mo", "S", "Se", "Mo", "S", "Se", "Mo", "S", "Se", "Mo", "S", "Se", "Mo", "S", "Se", "Mo", "S", "Se", "Mo", "S", "Se", "Mo", "S", "Se", "Ti", "Ti", "Ti", "Ti", "Ti", "Ti", "Ti", "Ti", "Ti", "Ti", "Ti", "Ti", "Ti", "Ti", "C", "C", "C", "C", "C", "C", "C", "C", "C", "C", "C", "C", "C", "C", "Ti", "Ti", "Ti", "Ti", "Ti", "Ti", "Ti", "Ti", "Ti", "Ti", "Ti", "Ti", "Ti", "Ti", "C", "C", "C", "C", "C", "C", "C", "C", "C", "C", "C", "C", "C", "C", "Ti", "Ti", "Ti", "Ti", "Ti", "Ti", "Ti", "Ti", "Ti", "Ti", "Ti", "Ti", "Ti", "Ti", "C", "C", "C", "C", "C", "C", "C", "C", "C", "C", "C", "C", "C", "C", "Ti", "Ti", "Ti", "Ti", "Ti", "Ti", "Ti", "Ti", "Ti", "Ti", "Ti", "Ti", "Ti", "Ti", "C", "C", "C", "C", "C", "C", "C", "C", "C", "C", "C", "C", "C", "C", "Ti", "Ti", "Ti", "Ti", "Ti", "Ti", "Ti", "Ti", "Ti", "Ti", "Ti", "Ti", "Ti", "Ti", "C", "C", "C", "C", "C", "C", "C", "C", "C", "C", "C", "C", "C", "C", "Ti", "Ti", "Ti", "Ti", "Ti", "Ti", "Ti", "Ti", "Ti", "Ti", "Ti", "Ti", "Ti", "Ti", "C", "C", "C", "C", "C", "C", "C", "C", "C", "C", "C", "C", "C", "C"], "positions_A": [[3.106, -17.357, 22.369], [3.138, -15.531, 20.784], [3.071, -15.461, 24.005], [1.492, -14.544, 22.258], [1.456, -12.659, 20.735], [1.471, -12.671, 23.947], [-0.14, -11.703, 22.282], [-0.131, -9.81, 20.794], [-0.087, -9.849, 23.989], [7.958, -20.104, 22.361], [7.964, -18.219, 20.875], [8.0, -18.252, 24.066], [6.351, -17.327, 22.413], [6.364, -15.486, 20.857], [6.328, -15.45, 24.071], [4.716, -14.559, 22.34], [4.712, -12.709, 20.796], [4.672, -12.674, 24.007], [3.088, -11.74, 22.28], [3.126, -9.872, 20.767], [3.107, -9.862, 23.961], [1.508, -8.898, 22.287], [1.492, -7.008, 20.753], [1.535, -7.039, 23.971], [9.602, -17.296, 22.36], [9.587, -15.416, 20.835], [9.618, -15.444, 24.05], [7.964, -14.53, 22.389], [7.951, -12.67, 20.868], [7.933, -12.665, 24.076], [6.321, -11.754, 22.36], [6.377, -9.916, 20.827], [6.31, -9.865, 24.024], [4.735, -8.936, 22.291], [4.745, -7.076, 20.723], [4.728, -7.048, 23.941], [3.121, -6.095, 22.258], [3.063, -4.183, 20.766], [3.134, -4.252, 23.981], [11.215, -14.496, 22.339], [11.172, -12.6, 20.849], [11.222, -12.658, 24.06], [9.569, -11.73, 22.411], [9.604, -9.882, 20.898], [9.569, -9.854, 24.087], [-1.734, -9.016, 17.681], [-1.156, -6.015, 17.685], [-0.572, -3.011, 17.686], [0.001, 0.004, 17.682], [1.385, -9.614, 17.68], [1.959, -6.613, 17.7], [2.557, -3.617, 17.696], [3.947, -13.208, 17.692], [4.505, -10.204, 17.681], [5.081, -7.203, 17.708], [5.682, -4.209, 17.702], [7.059, -13.813, 17.681], [7.628, -10.807, 17.68], [8.205, -7.796, 17.698], [9.471, -9.595, 17.734], [5.194, -15.0, 17.737], [5.793, -11.996, 17.735], [6.354, -8.986, 17.734], [1.262, -1.815, 17.732], [-3.019, -7.211, 17.731], [8.917, -12.612, 17.734], [3.818, -5.412, 17.744], [-0.467, -10.827, 17.736], [0.103, -7.816, 17.732], [0.704, -4.82, 17.736], [6.935, -5.995, 17.748], [2.665, -11.408, 17.741], [3.229, -8.4, 17.733], [1.272, -1.802, 15.603], [-3.006, -7.208, 15.603], [8.901, -12.614, 15.603], [9.479, -9.61, 15.603], [-0.462, -10.812, 15.603], [0.116, -7.808, 15.603], [0.694, -4.805, 15.603], [6.936, -6.006, 15.603], [2.659, -11.412, 15.603], [3.237, -8.409, 15.603], [3.815, -5.406, 15.603], [5.202, -15.016, 15.603], [5.78, -12.013, 15.603], [6.358, -9.01, 15.603], [7.629, -10.812, 15.622], [8.207, -7.808, 15.622], [3.93, -13.214, 15.622], [4.508, -10.211, 15.622], [-0.578, -3.003, 15.622], [11.328, -8.409, 15.622], [7.051, -13.815, 15.622], [1.965, -6.607, 15.622], [2.543, -3.604, 15.622], [-1.734, -9.01, 15.622], [-1.156, -6.006, 15.622], [5.086, -7.208, 15.622], [5.664, -4.204, 15.622], [1.387, -9.61, 15.622], [-0.578, -3.003, 13.46], [-4.855, -8.409, 13.46], [7.051, -13.815, 13.46], [7.629, -10.812, 13.46], [2.543, -3.604, 13.46], [-1.734, -9.01, 13.46], [-1.156, -6.006, 13.46], [5.086, -7.208, 13.46], [5.664, -4.204, 13.46], [1.387, -9.61, 13.46], [1.965, -6.607, 13.46], [8.207, -7.808, 13.46], [3.93, -13.214, 13.46], [4.508, -10.211, 13.46], [5.78, -12.013, 13.461], [6.358, -9.01, 13.461], [6.936, -6.006, 13.461], [2.659, -11.412, 13.461], [8.901, -12.614, 13.461], [9.479, -9.61, 13.461], [5.202, -15.016, 13.461], [0.116, -7.808, 13.461], [0.694, -4.805, 13.461], [1.272, -1.802, 13.461], [-3.006, -7.208, 13.461], [3.237, -8.409, 13.461], [3.815, -5.406, 13.461], [-0.462, -10.812, 13.461], [8.901, -12.614, 11.306], [9.479, -9.61, 11.306], [5.202, -15.016, 11.306], [5.78, -12.013, 11.306], [0.694, -4.805, 11.306], [1.272, -1.802, 11.306], [-3.006, -7.208, 11.306], [3.237, -8.409, 11.306], [3.815, -5.406, 11.306], [-0.462, -10.812, 11.306], [0.116, -7.808, 11.306], [6.358, -9.01, 11.306], [6.936, -6.006, 11.306], [2.659, -11.412, 11.306], [3.93, -13.214, 11.303], [4.508, -10.211, 11.303], [5.086, -7.208, 11.303], [5.664, -4.204, 11.303], [7.051, -13.815, 11.303], [7.629, -10.812, 11.303], [8.207, -7.808, 11.303], [-1.734, -9.01, 11.303], [-1.156, -6.006, 11.303], [-0.578, -3.003, 11.303], [11.328, -8.409, 11.303], [1.387, -9.61, 11.303], [1.965, -6.607, 11.303], [2.543, -3.604, 11.303], [7.051, -13.815, 9.167], [7.629, -10.812, 9.167], [8.207, -7.808, 9.167], [3.93, -13.214, 9.167], [-1.156, -6.006, 9.167], [-0.578, -3.003, 9.167], [11.328, -8.409, 9.167], [1.387, -9.61, 9.167], [1.965, -6.607, 9.167], [2.543, -3.604, 9.167], [-1.734, -9.01, 9.167], [4.508, -10.211, 9.167], [5.086, -7.208, 9.167], [5.664, -4.204, 9.167], [6.936, -6.006, 9.155], [2.659, -11.412, 9.155], [3.237, -8.409, 9.155], [3.815, -5.406, 9.155], [5.202, -15.016, 9.155], [5.78, -12.013, 9.155], [6.358, -9.01, 9.155], [1.272, -1.802, 9.155], [-3.006, -7.208, 9.155], [8.901, -12.614, 9.155], [9.479, -9.61, 9.155], [-0.462, -10.812, 9.155], [0.116, -7.808, 9.155], [0.694, -4.805, 9.155], [5.202, -15.016, 7.093], [5.78, -12.013, 7.093], [6.358, -9.01, 7.093], [6.936, -6.006, 7.093], [-3.006, -7.208, 7.093], [8.901, -12.614, 7.093], [9.479, -9.61, 7.093], [-0.462, -10.812, 7.093], [0.116, -7.808, 7.093], [0.694, -4.805, 7.093], [1.272, -1.802, 7.093], [2.659, -11.412, 7.093], [3.237, -8.409, 7.093], [3.815, -5.406, 7.093], [5.086, -7.208, 7.0], [5.664, -4.204, 7.0], [1.387, -9.61, 7.0], [1.965, -6.607, 7.0], [8.207, -7.808, 7.0], [3.93, -13.214, 7.0], [4.508, -10.211, 7.0], [-0.578, -3.003, 7.0], [11.328, -8.409, 7.0], [7.051, -13.815, 7.0], [7.629, -10.812, 7.0], [2.543, -3.604, 7.0], [-1.734, -9.01, 7.0], [-1.156, -6.006, 7.0]]}, "structure_after_dft": {"cell_A": [[-4.855, -8.409, 0.0], [11.328, -8.409, 0.0], [0.0, 0.0, 31.087]], "symbols": ["Mo", "S", "Se", "Mo", "S", "Se", "Mo", "S", "Se", "Mo", "S", "Se", "Mo", "S", "Se", "Mo", "S", "Se", "Mo", "S", "Se", "Mo", "S", "Se", "Mo", "S", "Se", "Mo", "S", "Se", "Mo", "S", "Se", "Mo", "S", "Se", "Mo", "S", "Se", "Mo", "S", "Se", "Mo", "S", "Se", "Ti", "Ti", "Ti", "Ti", "Ti", "Ti", "Ti", "Ti", "Ti", "Ti", "Ti", "Ti", "Ti", "Ti", "C", "C", "C", "C", "C", "C", "C", "C", "C", "C", "C", "C", "C", "C", "Ti", "Ti", "Ti", "Ti", "Ti", "Ti", "Ti", "Ti", "Ti", "Ti", "Ti", "Ti", "Ti", "Ti", "C", "C", "C", "C", "C", "C", "C", "C", "C", "C", "C", "C", "C", "C", "Ti", "Ti", "Ti", "Ti", "Ti", "Ti", "Ti", "Ti", "Ti", "Ti", "Ti", "Ti", "Ti", "Ti", "C", "C", "C", "C", "C", "C", "C", "C", "C", "C", "C", "C", "C", "C", "Ti", "Ti", "Ti", "Ti", "Ti", "Ti", "Ti", "Ti", "Ti", "Ti", "Ti", "Ti", "Ti", "Ti", "C", "C", "C", "C", "C", "C", "C", "C", "C", "C", "C", "C", "C", "C", "Ti", "Ti", "Ti", "Ti", "Ti", "Ti", "Ti", "Ti", "Ti", "Ti", "Ti", "Ti", "Ti", "Ti", "C", "C", "C", "C", "C", "C", "C", "C", "C", "C", "C", "C", "C", "C", "Ti", "Ti", "Ti", "Ti", "Ti", "Ti", "Ti", "Ti", "Ti", "Ti", "Ti", "Ti", "Ti", "Ti", "C", "C", "C", "C", "C", "C", "C", "C", "C", "C", "C", "C", "C", "C"], "positions_A": [[3.113, -17.359, 22.295], [3.151, -15.531, 20.706], [3.078, -15.457, 23.934], [1.503, -14.537, 22.179], [1.461, -12.652, 20.65], [1.477, -12.663, 23.875], [-0.132, -11.693, 22.201], [-0.131, -9.805, 20.71], [-0.074, -9.838, 23.914], [7.963, -20.098, 22.287], [7.959, -18.222, 20.804], [8.009, -18.25, 24.005], [6.352, -17.334, 22.344], [6.371, -15.496, 20.785], [6.334, -15.451, 24.005], [4.726, -14.557, 22.266], [4.716, -12.708, 20.718], [4.672, -12.669, 23.939], [3.093, -11.731, 22.202], [3.138, -9.869, 20.677], [3.114, -9.852, 23.886], [1.52, -8.893, 22.192], [1.508, -6.995, 20.662], [1.55, -7.034, 23.886], [9.605, -17.296, 22.279], [9.592, -15.412, 20.757], [9.632, -15.441, 23.974], [7.97, -14.53, 22.314], [7.952, -12.673, 20.797], [7.93, -12.666, 24.012], [6.323, -11.752, 22.287], [6.389, -9.915, 20.748], [6.31, -9.862, 23.957], [4.746, -8.932, 22.203], [4.764, -7.066, 20.636], [4.739, -7.044, 23.863], [3.137, -6.087, 22.172], [3.067, -4.172, 20.68], [3.144, -4.247, 23.906], [11.226, -14.49, 22.253], [11.171, -12.591, 20.772], [11.226, -12.658, 23.991], [9.568, -11.727, 22.341], [9.604, -9.882, 20.826], [9.568, -9.856, 24.032], [-1.735, -9.019, 17.668], [-1.166, -6.018, 17.68], [-0.573, -3.014, 17.681], [-0.001, 0.009, 17.677], [1.381, -9.616, 17.671], [1.947, -6.619, 17.702], [2.559, -3.623, 17.699], [3.95, -13.204, 17.688], [4.499, -10.203, 17.674], [5.073, -7.202, 17.71], [5.687, -4.21, 17.702], [7.057, -13.808, 17.672], [7.624, -10.802, 17.674], [8.202, -7.789, 17.7], [9.476, -9.599, 17.763], [5.202, -14.998, 17.759], [5.798, -11.997, 17.755], [6.354, -8.992, 17.762], [1.266, -1.814, 17.761], [-3.017, -7.212, 17.754], [8.914, -12.614, 17.756], [3.816, -5.416, 17.768], [-0.463, -10.827, 17.757], [0.1, -7.826, 17.756], [0.696, -4.824, 17.763], [6.94, -5.994, 17.767], [2.669, -11.409, 17.756], [3.226, -8.409, 17.76], [1.272, -1.802, 15.6], [-3.006, -7.208, 15.6], [8.901, -12.614, 15.6], [9.479, -9.61, 15.6], [-0.462, -10.812, 15.6], [0.116, -7.808, 15.6], [0.694, -4.805, 15.6], [6.936, -6.006, 15.6], [2.659, -11.412, 15.6], [3.237, -8.409, 15.6], [3.815, -5.406, 15.6], [5.202, -15.016, 15.6], [5.78, -12.013, 15.6], [6.358, -9.01, 15.6], [7.629, -10.812, 15.628], [8.207, -7.808, 15.628], [3.93, -13.214, 15.628], [4.508, -10.211, 15.628], [-0.578, -3.003, 15.628], [11.328, -8.409, 15.628], [7.051, -13.815, 15.628], [1.965, -6.607, 15.628], [2.543, -3.604, 15.628], [-1.734, -9.01, 15.628], [-1.156, -6.006, 15.628], [5.086, -7.208, 15.628], [5.664, -4.204, 15.628], [1.387, -9.61, 15.628], [-0.578, -3.003, 13.473], [-4.855, -8.409, 13.473], [7.051, -13.815, 13.473], [7.629, -10.812, 13.473], [2.543, -3.604, 13.473], [-1.734, -9.01, 13.473], [-1.156, -6.006, 13.473], [5.086, -7.208, 13.473], [5.664, -4.204, 13.473], [1.387, -9.61, 13.473], [1.965, -6.607, 13.473], [8.207, -7.808, 13.473], [3.93, -13.214, 13.473], [4.508, -10.211, 13.473], [5.78, -12.013, 13.484], [6.358, -9.01, 13.484], [6.936, -6.006, 13.484], [2.659, -11.412, 13.484], [8.901, -12.614, 13.484], [9.479, -9.61, 13.484], [5.202, -15.016, 13.484], [0.116, -7.808, 13.484], [0.694, -4.805, 13.484], [1.272, -1.802, 13.484], [-3.006, -7.208, 13.484], [3.237, -8.409, 13.484], [3.815, -5.406, 13.484], [-0.462, -10.812, 13.484], [8.901, -12.614, 11.338], [9.479, -9.61, 11.338], [5.202, -15.016, 11.338], [5.78, -12.013, 11.338], [0.694, -4.805, 11.338], [1.272, -1.802, 11.338], [-3.006, -7.208, 11.338], [3.237, -8.409, 11.338], [3.815, -5.406, 11.338], [-0.462, -10.812, 11.338], [0.116, -7.808, 11.338], [6.358, -9.01, 11.338], [6.936, -6.006, 11.338], [2.659, -11.412, 11.338], [3.93, -13.214, 11.327], [4.508, -10.211, 11.327], [5.086, -7.208, 11.327], [5.664, -4.204, 11.327], [7.051, -13.815, 11.327], [7.629, -10.812, 11.327], [8.207, -7.808, 11.327], [-1.734, -9.01, 11.327], [-1.156, -6.006, 11.327], [-0.578, -3.003, 11.327], [11.328, -8.409, 11.327], [1.387, -9.61, 11.327], [1.965, -6.607, 11.327], [2.543, -3.604, 11.327], [7.051, -13.815, 9.212], [7.629, -10.812, 9.212], [8.207, -7.808, 9.212], [3.93, -13.214, 9.212], [-1.156, -6.006, 9.212], [-0.578, -3.003, 9.212], [11.328, -8.409, 9.212], [1.387, -9.61, 9.212], [1.965, -6.607, 9.212], [2.543, -3.604, 9.212], [-1.734, -9.01, 9.212], [4.508, -10.211, 9.212], [5.086, -7.208, 9.212], [5.664, -4.204, 9.212], [6.936, -6.006, 9.186], [2.659, -11.412, 9.186], [3.237, -8.409, 9.186], [3.815, -5.406, 9.186], [5.202, -15.016, 9.186], [5.78, -12.013, 9.186], [6.358, -9.01, 9.186], [1.272, -1.802, 9.186], [-3.006, -7.208, 9.186], [8.901, -12.614, 9.186], [9.479, -9.61, 9.186], [-0.462, -10.812, 9.186], [0.116, -7.808, 9.186], [0.694, -4.805, 9.186], [5.202, -15.016, 7.136], [5.78, -12.013, 7.136], [6.358, -9.01, 7.136], [6.936, -6.006, 7.136], [-3.006, -7.208, 7.136], [8.901, -12.614, 7.136], [9.479, -9.61, 7.136], [-0.462, -10.812, 7.136], [0.116, -7.808, 7.136], [0.694, -4.805, 7.136], [1.272, -1.802, 7.136], [2.659, -11.412, 7.136], [3.237, -8.409, 7.136], [3.815, -5.406, 7.136], [5.086, -7.208, 7.037], [5.664, -4.204, 7.037], [1.387, -9.61, 7.037], [1.965, -6.607, 7.037], [8.207, -7.808, 7.037], [3.93, -13.214, 7.037], [4.508, -10.211, 7.037], [-0.578, -3.003, 7.037], [11.328, -8.409, 7.037], [7.051, -13.815, 7.037], [7.629, -10.812, 7.037], [2.543, -3.604, 7.037], [-1.734, -9.01, 7.037], [-1.156, -6.006, 7.037]]}}], "notes_on_the_results": {"notes": ["the sheet is polar, so its ionisation energy and affinity are those of the side that faces the contact; on the free sheet's far side the vacuum level differs from that side's by −0.74 eV, in r²SCAN"]}, "run_times": ["starting structure from the learned potential PET-MAD, 2 runs (185 to 213 atoms): 74 to 92 s each on 16 vCPUs (Intel Xeon).", "r²SCAN+rVV10 relaxation in our DFT code, 2 runs (185 to 213 atoms): 710 to 1,919 s each on 60 vCPUs (AMD EPYC, Intel Xeon).", "r²SCAN+rVV10 single point in our DFT code, 2 runs (185 to 213 atoms): 256 to 326 s each on 60 vCPUs (AMD EPYC).", "r²SCAN+rVV10 single points on the whole and its two parts in our DFT code, 2 runs (185 to 213 atoms): 402 to 713 s each on 60 vCPUs (AMD EPYC, Intel Xeon)."]}